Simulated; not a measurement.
{"formula": "Ba4Ru3O10", "space_group": "Cmce", "property": "vacancy", "of": {"defect": "Ba vacancy", "site": ["Ba", "8f", 0, 0.0352, 0.3619], "charge": 0}, "method": {"name": "r²SCAN supercell, relaxed in a fixed cell", "program": "dft", "known_error": "In 25 pure metals the vacancy's energy was 0.3 eV from the measured one on average and up to 1.1 eV off, and five vacancies other than O's in compounds with a gap were 0.2 to 1.1 eV too low; no alloy or metallic compound was checked, and of magnetic compounds only two oxides, whose O vacancies were 0.3 and 0.9 eV too high."}, "notes": ["It is in an antiferromagnetic supercell of 102 atoms that repeats every 10.9 Å.", "In the compound the chemical potential of Ba is at most its element's, and wherever it is lower, the vacancy costs less by as much.", "Only the neutral defect was calculated, though in a crystal with a gap a charged one may cost less.", "An element's sites are numbered in the order in which the structure lists them.", "The remaining notes are on the crystal's structure and ground state.", "r²SCAN can choose the wrong magnetic order, or give one to a crystal that really has none."], "caution": "The crystal's structure or ground state is in some doubt; see the notes after the results.", "values": {"formation_energy_with_its_atom_put_in_its_element_eV": 5.7, "the_same_with_no_atom_moved_eV": 6.62, "element_as": "bcc Ba (space group Im-3m)", "change_of_net_moment_muB": 2.0}, "structure": {"cell": {"a": 5.78, "b": 13.27, "c": 13.106}, "sites": [["Ba", "8f", 0, 0.0352, 0.3619], ["Ba", "8f", 0, 0.2385, 0.1112], ["Ru", "4a", 0, 0, 0], ["Ru", "8f", 0, 0.124, 0.8509], ["O", "8e", 0.25, 0.3777, 0.25], ["O", "8f", 0, 0.0338, 0.1533], ["O", "8f", 0, 0.2319, 0.3535], ["O", "16g", 0.2295, 0.1115, 0.9638]], "relaxed_in": "r²SCAN", "starting_structure": "a calculated one from the Materials Project"}, "ground_state": {"method": "r²SCAN", "program": "dft", "energy_above_hull_meV_per_atom": 0, "magnetic_order": "antiferromagnetic"}, "notes_on_the_results": {"notes": ["Of the sites that DFT relaxed, the cheapest is Ba1.", "Relaxing moves the nearest atoms: 10 O by 0.08 Å outwards on average.", "The crystal's gap in r²SCAN is 0.44 eV, and the vacancy leaves no level deep in it, and no free electrons or holes.", "A learned potential (PET-OMat) gave DFT its first guesses, and found no other low minimum by pushing the atoms around this vacancy. Eight further starting structures for DFT had a new bond between two of the vacancy's anions. Those gave no clearly lower form. Also relaxed: Ba2 from its first guess, 0.40 eV higher (its largest move is O's 0.24 Å); Ba2 from a starting structure with bonded anions, 0.43 eV higher (its largest move is O's 0.30 Å); Ba2 from a starting structure with bonded anions, 0.46 eV higher (its largest move is O's 0.31 Å); Ba2 from a starting structure with bonded anions, 4.74 eV higher; Ba1 from a starting structure with bonded anions, 5.01 eV higher.", "The remaining notes are on the crystal's structure and ground state.", "Without a U, the gap in r²SCAN of a compound with moments on an open d shell can be several times too narrow.", "The ground state leaves out spin–orbit coupling, which is strong on Ru, and can change or remove the moments, and with them the order and any gap."]}, "run_times": {"this_property": ["The learned potential PET-OMat, relaxations of a supercell with a vacancy (101 atoms, 2 defect positions): 2.0 min on 16 vCPUs (AMD EPYC).", "r²SCAN relaxation in a fixed cell, 11 runs (8 k-points, spin-polarised): from 2.3 min (102 atoms, 6 steps) to 13 min (101 atoms, 19 steps) on 16 vCPUs (AMD EPYC), summing to 76 min.", "r²SCAN single point, 5 runs (spin-polarised): from 40 s (34 atoms, 24 k-points) to 4.6 min (101 atoms, 32 k-points) on 16 vCPUs (AMD EPYC), summing to 10 min.", "Together these used 24 vCPU-hours.", "Its runs, timed or not, include those on the perfect crystal, but not any shared ones behind its element's energy."]}}